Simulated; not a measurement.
{"title": "The resistivity that dilute N adds to Al2La", "method": "Plane-wave PAW DFT in our DFT code, at 570 eV with a Fermi–Dirac smearing of 0.1 eV. In a small cell of 96 sites, r²SCAN relaxed each defect from one or more shaken starts with no symmetry, and the lowest end was searched for lower electronic and magnetic states in each functional but LAK, which is run without spin, and only where r²SCAN finds no moment. A moment that gains under 0.01 eV is dropped. That form, and up to two within 0.2 eV of it, were then relaxed with their symmetry held in a large cell of 192 sites at the crystal's own lattice, which chose between them. The resistivity is that of a lone defect in the infinite metal, to all orders in the large cell's self-consistent potential (on 3×3×3 k-points), and is averaged over its equivalent sites and orientations. One at.% is one defect for each 100 of the crystal's atoms. PBEsol, RPBE and LAK take the same structure, scaled to their own volume of the crystal. It's the cold, dilute limit, with no phonons, clusters or Kondo effect, and with no spin–orbit coupling unless that is named.", "our tests": "In our r²SCAN tests on about ten symmetric defects in six good metals, a denser mesh or a smearing of 0.04 eV changed the resistivity by at most 2%, and a cell of half the size by at most 4% (or 5% for one very weak scatterer). On 28 impurities' places, about twice as many fresh starts of the same kinds found nothing lower by more than about 0.01 eV, but other kinds of start often did. The functionals' spread is no bound on the error. Every guest between the sites also had a separate search, which began with it in a host atom's place. That found a lower form for about one in twelve, all in compounds, and their records give that form or tell of it. About half of all the guests between the sites also had a wider search in VASP, which led to a form lower than ours for about 4% of them, so some of the rest probably have one too. Where H, B, C, N, O, F, P, S, Cl or Ar stands for a host atom, it was also searched from farther off that site. That found a lower form or pair at about one site in five, as their records say. Other guests had that search only in a few roomy hosts. About 600 of the searched sites also had a wider search in VASP, which led to a still lower form or pair at about 4% of them, so some of the rest probably have one too.", "lab check": "This method passed its lab check on elemental metals. The main method differed from the measured residual resistivities of 67 solutes and vacancies, in 12 elemental metals, by 30% on average, where our limit for passing is 35%. The 6 vacancies were off by a factor of 1.6 on average (5 too high), and the 12 solutes in cobalt by a factor of 1.6 on average (11 too low). The worst was a magnetic solute, too low by a factor of 4.9 in r²SCAN, but within a quarter in three other functionals. The main method differed from 6 less certain values, among them Ru's only two, by a factor of 2.3 on average. We found no measurement for Rh, Ir or a compound.", "host": {"formula": "Al2La", "structure": "C15", "space group": "Fd-3m (227)", "a, b and c in r²SCAN, Å": [8.135, 8.135, 8.135]}, "defects": [{"defect": "N between the sites", "the added resistivity in the dilute limit, in µΩ·cm per at.%, as a mean over directions": {"r²SCAN": 32.4, "PBEsol": 30.1, "RPBE": 30.4, "LAK": 33.9}, "the methods' range, as % of their mean": 12, "that resistivity from the small cell, in r²SCAN": {"relaxed": 33.6}, "the relaxed defect, in r²SCAN": {"nearest atoms' distances from it, Å (and those of their sites in the perfect crystal)": ["2 Al at 1.86 (1.71)", "1 La at 2.29 (2.13)"], "largest move of a host atom, Å": 0.21, "swelling of the crystal at a fixed number of sites, Å³, from the stress": 11.2, "Bader charge, e": -2.19, "host atoms' median Bader charges, e": {"La": 1.1, "Al": -0.55}}, "search": {"starts": 7, "of which ended in this form": 3, "next lowest ends, in r²SCAN": [{"eV higher, in the small cell": 0.29, "nearest atoms": {"Al": 3, "La": 1}, "shortest distance, Å": 1.93}]}}, {"defect": "N beside a vacancy on the La site", "the added resistivity in the dilute limit, in µΩ·cm per at.%, as a mean over directions": {"r²SCAN": 54.8, "PBEsol": 51.8, "RPBE": 54.1, "LAK": 58.7}, "the methods' range, as % of their mean": 13, "that resistivity from the small cell, in r²SCAN": {"relaxed": 58.9, "with the host's atoms left on their sites": 45.2}, "the relaxed defect, in r²SCAN": {"nearest atoms' distances from it, Å (and those of their sites in the perfect crystal)": ["2 Al at 1.88 (1.71)"], "largest move of a host atom, Å": 0.61, "distance from the site's middle, Å": 2.12, "swelling of the crystal at a fixed number of sites, Å³, from the stress": 4.1, "Bader charge, e": -2.13, "host atoms' median Bader charges, e": {"La": 1.1, "Al": -0.55}}, "search": {"starts": 8, "of which ended in this form": 2, "next lowest ends, in r²SCAN": [{"eV higher, in the large cell": 0.16, "nearest atoms": {"Al": 3}, "shortest distance, Å": 1.96}, {"eV higher, in the small cell": 0.79, "nearest atoms": {"Al": 3}, "shortest distance, Å": 1.88}, {"eV higher, in the small cell": 1.51, "nearest atoms": {"Al": 4}, "shortest distance, Å": 1.93}]}}, {"defect": "N bound to a vacancy on the Al site", "the added resistivity in the dilute limit, in µΩ·cm per at.%, as a mean over directions": {"r²SCAN": 48.0, "PBEsol": 43.7, "RPBE": 43.5, "LAK": 50.0}, "the methods' range, as % of their mean": 14, "that resistivity from the small cell, in r²SCAN": {"relaxed": 49.9, "with the host's atoms left on their sites": 43.1}, "the relaxed defect, in r²SCAN": {"nearest atoms' distances from it, Å (and those of their sites in the perfect crystal)": ["2 Al at 1.85 (1.72)", "1 La at 2.24 (2.17)"], "largest move of a host atom, Å": 0.16, "distance from the site's middle, Å": 2.68, "swelling of the crystal at a fixed number of sites, Å³, from the stress": 7.3, "Bader charge, e": -2.19, "host atoms' median Bader charges, e": {"La": 1.1, "Al": -0.55}}, "search": {"starts": 6, "of which ended in this form": 3, "next lowest ends, in r²SCAN": [{"eV higher, in the small cell": 0.45, "nearest atoms": {"Al": 1, "La": 1}, "shortest distance, Å": 1.84}, {"eV higher, in the small cell": 1.39, "nearest atoms": {"Al": 1, "La": 2}, "shortest distance, Å": 1.86}, {"eV higher, in the small cell": 1.52, "nearest atoms": {"Al": 1, "La": 2}, "shortest distance, Å": 1.87}]}}], "where it sits": {"about": "Each place's energy over the lowest one's, in eV, with any host atom that it replaces returned to the crystal. Vibrations are left out, and this doesn't say how much dissolves. The energies depend on the host's chemical potentials, and are given at the two outer bounds, where one of its own point defects costs nothing. A compound that forms a second phase first can stop an eV or more short of either. A functional is left out if those defects lack it, or if in it they would form by themselves. A place that is lowest at both bounds is lowest at any composition, and otherwise these don't settle it.", "at the bound that is rich in Al": {"between the sites": {"r²SCAN": 0.0, "PBEsol": 0.0, "RPBE": 0.0}, "beside a vacancy on the La site": {"r²SCAN": 0.26, "PBEsol": 0.53, "RPBE": 0.17}, "bound to a vacancy on the Al site": {"r²SCAN": 1.89, "PBEsol": 1.95, "RPBE": 1.73}}, "at the bound that is rich in La": {"between the sites": {"r²SCAN": 0.0, "PBEsol": 0.0, "RPBE": 0.0}, "beside a vacancy on the La site": {"r²SCAN": 2.91, "PBEsol": 2.92, "RPBE": 2.46}, "bound to a vacancy on the Al site": {"r²SCAN": 0.57, "PBEsol": 0.75, "RPBE": 0.59}}, "halfway between those": {"between the sites": {"r²SCAN": 0.0, "PBEsol": 0.0, "RPBE": 0.0}, "beside a vacancy on the La site": {"r²SCAN": 1.58, "PBEsol": 1.73, "RPBE": 1.32}, "bound to a vacancy on the Al site": {"r²SCAN": 1.23, "PBEsol": 1.35, "RPBE": 1.16}}}, "series": ["The resistivity of N between the sites in conductors for wiring", "The resistivity of foreign atoms between the sites of Al2La", "The resistivity of N in place of an atom in conductors for wiring", "The resistivity of foreign atoms on the La site of Al2La", "The resistivity of foreign atoms on the Al site of Al2La"], "structures, in r²SCAN": {"crystal": {"primitive vectors, Å": [[0.0, 4.0677, 4.0677], [4.0677, 0.0, 4.0677], [4.0677, 4.0677, 0.0]], "atoms, Å": ["La 0 0 0", "La 2.0338 2.0338 2.0338", "Al 5.0846 5.0846 5.0846", "Al 5.0846 3.0508 3.0508", "Al 3.0508 5.0846 3.0508", "Al 3.0508 3.0508 5.0846"], "supercell, in primitive vectors": [[-2, 2, -2], [2, -2, -2], [-2, -2, 2]]}, "N between the sites": {"place in the crystal, Å": [2.034, 2.034, -0.092], "nearest atoms, from there": ["N 0 0 0", "Al 1.105 -1.105 -1.002", "Al -1.105 1.105 -1.002", "La 0 0 2.285", "La 1.887 1.887 0.047", "La -1.887 -1.887 0.047", "Al -1.019 -1.019 -3.045", "Al 1.019 1.019 -3.045", "Al 3.12 -1.089 1.13", "Al 1.089 -3.12 1.13", "Al -1.089 3.12 1.13", "Al -3.12 1.089 1.13", "Al 3.09 -3.09 -0.902", "Al -3.09 3.09 -0.902", "Al -1.024 -3.065 3.149", "Al -3.065 -1.024 3.149", "Al 3.065 1.024 3.149", "Al 1.024 3.065 3.149", "La 0.006 4.075 -1.952", "La -0.006 -4.075 -1.952", "La -4.075 -0.006 -1.952", "La 4.075 0.006 -1.952", "La -2.035 2.035 -3.984", "La 2.035 -2.035 -3.984", "La -2.037 2.037 4.16", "La 2.037 -2.037 4.16"]}, "N beside a vacancy on the La site": {"place in the crystal, Å": [0.0, 0.0, 0.0], "nearest atoms, from there": ["N 0 2.123 0", "La -1.648 1.765 -1.648", "La 1.648 1.765 1.648", "La 1.896 -1.883 -1.896", "La -1.896 -1.883 1.896", "Al 1.041 -3.078 1.041", "Al -1.041 -3.078 -1.041", "Al -1.028 -1.085 -3.114", "Al 3.114 -1.085 1.028", "Al -3.114 -1.085 -1.028", "Al 1.028 -1.085 3.114", "Al 1.127 3.113 -1.127", "Al -1.127 3.113 1.127", "Al 1.147 1.024 -3.181", "Al 3.181 1.024 -1.147", "Al -3.181 1.024 1.147", "Al -1.147 1.024 3.181", "Al -0.996 1.01 -5.058", "Al 5.058 1.01 0.996", "Al -5.058 1.01 -0.996", "Al 0.996 1.01 5.058", "Al 1.02 -5.054 -1.02", "Al -1.02 -5.054 1.02", "Al 1.038 -1.024 -5.082", "Al 5.082 -1.024 -1.038", "Al -5.082 -1.024 1.038", "Al -1.038 -1.024 5.082"]}, "N bound to a vacancy on the Al site": {"place in the crystal, Å": [5.085, 5.085, 5.085], "nearest atoms, from there": ["N 0.485 2.591 0.485", "Al -0.045 -2.035 -2.048", "Al -2.048 -2.035 -0.045", "Al -2.063 -0.048 -2.063", "Al 2.087 0.028 2.087", "Al 0.026 2.027 2.188", "Al 2.188 2.027 0.026", "La 1.01 -3.029 1.01", "La -3.093 1.005 1.005", "La 1.005 1.005 -3.093", "La 3.084 -1.039 -1.029", "La -1.029 -1.039 3.084", "La -1.059 3.099 -1.059", "Al -2.037 -4.065 2.032", "Al 2.032 -4.065 -2.037", "Al -4.069 -2.04 2.034", "Al 2.034 -2.04 -4.069", "Al -2.069 2.051 4.057", "Al 4.057 2.051 -2.069", "Al 4.073 -2.042 2.052", "Al 2.052 -2.042 4.073", "Al -2.05 2.018 -4.102", "Al -4.102 2.018 -2.05", "Al -2.122 4.112 2.108", "Al 2.108 4.112 -2.122", "La 1.028 5.032 1.028"]}}, "run_times": ["r²SCAN relaxation of the perfect crystal in our DFT code (6 atoms): 13 s on 8 vCPUs (AMD EPYC).", "r²SCAN relaxations from several starts, without symmetry, in our DFT code, 3 runs (96 to 97 atoms): 4,600 to 5,081 s each on 16 vCPUs (Intel Xeon).", "r²SCAN search for lower electronic states in our DFT code, 3 runs (96 to 97 atoms): 667 to 1,324 s each on 16 vCPUs (AMD EPYC 9755, Intel Xeon).", "PBEsol stresses of the perfect crystal, for its volume, in our DFT code (6 atoms): 17 s on 8 vCPUs (AMD EPYC).", "PBEsol search for lower electronic states in our DFT code, 3 runs (96 to 97 atoms): 407 to 657 s each on 16 vCPUs (Intel Xeon, Intel Xeon 6975P-C).", "RPBE stresses of the perfect crystal, for its volume, in our DFT code (6 atoms): 27 s on 8 vCPUs (Intel Xeon).", "RPBE search for lower electronic states in our DFT code, 3 runs (96 to 97 atoms): 364 to 606 s each on 16 vCPUs (AMD EPYC).", "r²SCAN relaxation in our DFT code, in which at least one calculation stopped for want of memory, 4 runs: 111 to 384 s each on 16 vCPUs (AMD EPYC, AMD EPYC 9755, Intel Xeon 6975P-C).", "r²SCAN relaxation in our DFT code, 4 runs (192 to 193 atoms): 23 to 54 s each on one H100.", "residual resistivity in our DFT code, with no result as it ran out of memory: 413 s on 16 vCPUs (AMD EPYC).", "r²SCAN residual resistivity in our DFT code, 2 runs (192 to 193 atoms): 36 to 40 s each on one H100.", "PBEsol residual resistivity in our DFT code, in which at least one calculation stopped for want of memory, 2 runs: 212 to 991 s each on 16 vCPUs (AMD EPYC 9755, Intel Xeon).", "PBEsol residual resistivity in our DFT code, 2 runs (192 to 193 atoms): 30 to 34 s each on one H100.", "RPBE residual resistivity in our DFT code, in which at least one calculation stopped for want of memory, 3 runs: 250 to 766 s each on 16 vCPUs (AMD EPYC, AMD EPYC 9755, Intel Xeon).", "RPBE residual resistivity in our DFT code, 3 runs (192 to 193 atoms): 27 to 30 s each on one H100.", "LAK stresses of the perfect crystal, for its volume, in our DFT code (6 atoms): 20 s on 8 vCPUs (Intel Xeon).", "LAK residual resistivity in our DFT code, in which at least one calculation stopped for want of memory, 3 runs: 101 to 193 s each on 16 vCPUs (AMD EPYC, AMD EPYC 9755, Intel Xeon Platinum 8488C).", "LAK residual resistivity in our DFT code, 3 runs (192 to 193 atoms): 32 to 43 s each on one H100.", "r²SCAN residual resistivity in our DFT code, 6 runs (96 to 192 atoms): 228 to 1,270 s each on 16 vCPUs (AMD EPYC 9755, Intel Xeon, Intel Xeon 6975P-C).", "r²SCAN single point on the perfect supercell in our DFT code, 2 runs (96 to 192 atoms): 15 to 34 s each on 16 vCPUs (AMD EPYC).", "PBEsol single point on the perfect supercell in our DFT code (192 atoms): 32 s on 16 vCPUs (AMD EPYC).", "RPBE single point on the perfect supercell in our DFT code (192 atoms): 42 s on 16 vCPUs (AMD EPYC).", "r²SCAN stresses of the perfect crystal, for its volume, in our DFT code (6 atoms): 16 s on 8 vCPUs (Intel Xeon).", "PBEsol residual resistivity in our DFT code (192 atoms): 673 s on 16 vCPUs (Intel Xeon 6975P-C).", "r²SCAN residual resistivity in our DFT code, in which at least one calculation stopped for want of memory: 80 s on 16 vCPUs (AMD EPYC)."]}